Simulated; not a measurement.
{"material": "amorphous Hf₇₂Al₂₈ oxynitride with 50% N", "nominal_atomic_percent": {"Al": 11.25, "Hf": 28.94, "N": 29.9, "O": 29.9}, "how_its_cells_were_made": "The learned potential PET-MAD-S 1.6 cooled 6 melts of about 97 atoms (starting temperature 4300 to 4500 K) at 94 to 99 K/ps, with its pressure corrected to DFT's, to 45% of their starting temperature, and then to 300 K in a few ps. VASP, in r²SCAN+rVV10 without spin, then relaxed each glass's atoms and volume at 0 K. Springs kept the hot anions from pairing. So fast a quench leaves more disorder than a real glass has, and the composition may really crystallise or unmix.", "cells": 6, "density": {"method": "The volume that VASP's r²SCAN+rVV10 gave after the learned potential's quench.", "known_error": "It was 4% from the measured density (root mean square) in 45 oxide glasses and dense films.", "g_per_cm3": 8.5}, "thermal_conductivity": {"method": "Calculated by the harmonic theory of Allen and Feldman, in r²SCAN+rVV10 without spin, by our plane-wave PAW DFT code. That relaxed each cell's atoms again at its volume, to 0.003 eV/Å, and found its force constants by perturbation theory, at 500 eV and Γ. They were interpolated to 4×4×4 wavevectors, with the long-ranged forces of the Born charges. A mode's diffusivity sums its couplings to the others by the heat flux, and we gave that sum's delta function a Gaussian's standard deviation of 1.3 meV, which is four spacings of the lower half of the modes. The modes have Bose–Einstein statistics, and the structure is frozen at every temperature. Anharmonicity, the long free paths of sound waves, any electrons' heat and a film's interfaces are left out.", "known_error": "It usually reads low, and it failed its check on films. For about 55 bulk oxide glasses at room temperature, it gave a median 0.8 of the measured value, and 0.65 to 1.1 for eight in ten. About a quarter of those were measured as diffusivities, which we multiplied by our own heat capacities. For 19 oxide and nitride films the median was 0.8 too, but that range was 0.5 to 1.6, and it predicted the changes between one laboratory's films no better than assuming none. In–Zn and In–Ga–Zn oxides read 0.45 to 0.75, and no oxide of Hf or Zr could be checked. Other temperatures are nearly unchecked, and the cold values can be much lower still, as Si₃N₄'s was at 100 K.", "numerical_tests": "In tests on three to fourteen oxide cells each, other k-points, a higher cutoff or HSE06 moved the value at 300 K by under 2%. Twice the atoms moved Al₂O₃'s by 2%, and SiO₂'s by −1 ± 8%. VASP's force constants, with our own sum, agreed within 3% in two cells.", "at_300_k_w_per_m_k": 0.754, "its_standard_error_over_the_cells": 0.007, "by_cell_at_300_k_w_per_m_k": {"1": 0.75, "2": 0.779, "3": 0.764, "4": 0.75, "5": 0.729, "6": 0.754}, "thermal_diffusivity_at_300_k_mm2_per_s": 0.312, "by_temperature_w_per_m_k": {"100 K": 0.356, "150 K": 0.492, "200 K": 0.603, "250 K": 0.69, "300 K": 0.754, "400 K": 0.838, "500 K": 0.887, "600 K": 0.916}}, "minimum_thermal_conductivity": {"method": "Cahill and Pohl's formula, for comparison, with the speeds of sound from Voigt's averages of VASP's r²SCAN+rVV10 elastic constants. For those a learned potential proposed how the ions follow a strain.", "known_error": "For about 75 oxides and nitrides, the value at 300 K was a median 1.0 times the measured one, and 0.7 to 1.6 for eight in ten. Such cells' Young's moduli average about a fifth under the measured ones, so the speeds are probably a tenth low.", "longitudinal_and_transverse_speeds_km_per_s": [5.32, 2.76], "at_300_k_w_per_m_k": 0.99, "at_high_temperature_w_per_m_k": 1.1}, "thermodynamics": {"method": "Our harmonic sums over the same r²SCAN+rVV10 modes of our DFT code, at constant volume.", "known_error": "They weren't checked against measurements. They leave out anharmonicity, expansion, the glass transition and the configurational entropy.", "heat_capacity_j_per_g_k": {"100 K": 0.116, "150 K": 0.172, "200 K": 0.22, "250 K": 0.257, "300 K": 0.285, "400 K": 0.322, "500 K": 0.344, "600 K": 0.357}, "vibrational_entropy_at_300_k_j_per_k_and_mole_of_atoms": 18.9, "zero_point_energy_mev_per_atom": 73.7}, "vibrations": {"method": "Our sums over the same harmonic r²SCAN+rVV10 modes and Allen–Feldman diffusivities of our DFT code, with the cells pooled. A participation ratio is 1 where all atoms share a mode's energy equally.", "known_error": "They weren't checked against measurements. In four cells of various glasses, VASP's wavenumbers agreed within about 5 cm⁻¹ (root mean square). So small a cell describes the lowest band poorly, and overstates a localised mode's participation ratio.", "columns": ["per cent of the modes", "their mean diffusivity in mm²/s", "per cent of the conductivity at 300 K", "their mean participation ratio at Γ", "per cent of the infrared intensity at Γ, by the Born charges of every cell"], "by_wavenumber_per_cm": {"0 to 50": [1.3, 0.94, 5.5, 0.17, 0.1], "50 to 100": [8.0, 0.445, 15.7, 0.21, 0.9], "100 to 150": [10.3, 0.346, 15.3, 0.22, 1.4], "150 to 200": [8.1, 0.292, 9.8, 0.27, 2.4], "200 to 250": [6.6, 0.227, 6.1, 0.31, 4.7], "250 to 300": [6.0, 0.242, 5.6, 0.3, 7.3], "300 to 350": [5.6, 0.252, 5.1, 0.3, 8.3], "350 to 400": [6.4, 0.277, 6.0, 0.32, 10.0], "400 to 450": [6.5, 0.299, 6.1, 0.32, 11.1], "450 to 500": [6.8, 0.307, 6.1, 0.31, 12.4], "500 to 550": [6.4, 0.288, 5.0, 0.3, 10.2], "550 to 600": [5.8, 0.272, 3.8, 0.29, 9.3], "600 to 650": [4.7, 0.292, 3.0, 0.28, 6.5], "650 to 700": [4.5, 0.297, 2.6, 0.27, 4.1], "700 to 750": [4.2, 0.272, 2.0, 0.24, 3.9], "750 to 800": [3.6, 0.24, 1.4, 0.2, 2.9], "800 to 850": [2.8, 0.193, 0.7, 0.12, 1.9], "850 to 900": [1.6, 0.103, 0.2, 0.07, 1.7], "900 to 950": [0.7, 0.09, 0.1, 0.04, 0.8], "1050 to 1100": [0.1, 0.008, 0.0, 0.02, 0.1]}}, "dielectric_response": {"method": "Perturbation theory in r²SCAN+rVV10 by our DFT code, on a shifted 2×2×2 mesh, with the ions' part from the harmonic modes at Γ. One soft mode can dominate that part in a cell, so these are medians over every cell.", "known_error": "These weren't themselves checked against measurements. In 356 oxide cells both constants were a median 2% above those of a method in VASP, whose static constant erred by about 25% against measured oxides. That one was 1.6 to 1.8 times too high for five of nine films with much La or Zr, and only 0.4 to 0.6 of the four highest measured constants, those of Nb₂O₅, SrTa₂O₆, LaLuO₃ and a bismuth borate.", "electronic_dielectric_constant": 5.4, "static_dielectric_constant": 21.8, "mean_born_charges_e": {"Al": 2.92, "Hf": 4.76, "N": -3.13, "O": -2.56}}, "run_times": ["r²SCAN+rVV10 relaxation, perturbation theory with a field and Allen–Feldman sums in our DFT code, 6 runs (97 atoms): 698 to 1,057 s each on 16 vCPUs (AMD EPYC)."]}